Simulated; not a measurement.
{"formula": "FeGe", "space_group": "P2_13", "property": "relaxed structure and ground state", "method": {"name": "MS2", "program": "VASP 6.6.1", "in_general": "The crystal is relaxed with density functional theory in VASP, a plane-wave PAW code, using MS2, a meta-GGA functional, with spin. DFT starts from a learned potential's guess (PET-MAD or PET-OMat) where that lies near the starting structure, and from the starting structure too where the guess goes far. A few collinear magnetic orders are tried wherever a moment survives, and the relaxation keeps the starting symmetry unless such an order lowers it. All this is at 0 K, for perfectly ordered crystals, without zero-point energy, spin–orbit coupling, a Hubbard U or long-range dispersion forces. VASP gives the energies, forces and stresses, and our own optimiser moves the atoms and the cell, with the stress corrected for the finite cutoff. In our tests, runs on one structure settled in states up to 0.17 eV per atom apart, and volumes were up to 8% too small."}, "values": {"volume_Å3_per_atom": 12.14, "density_g_per_cm3": 8.78, "formation_energy_eV_per_atom": -0.144, "band_gap_eV": 0.51, "least_direct_gap_eV": 0.54, "magnetic_order": "antiferromagnetic", "net_spin_moment_μB_per_formula_unit": 0.0, "largest_atomic_spin_moment_μB": 0.77}, "structure": {"cell": {"a": 4.597}, "sites": [["Fe", "4a", 0.114, 0.114, 0.114], ["Ge", "4a", 0.4095, 0.4095, 0.4095]], "relaxed_in": "MS2", "starting_structure": "a measured one from the Crystallography Open Database", "before_relaxation": {"space_group": "P2_13", "cell": {"a": 4.689}, "sites": [["Fe", "4a", 0.115, 0.115, 0.115], ["Ge", "4a", 0.408, 0.408, 0.408]]}}, "measured": ["Measured at an unlisted temperature: a = 4.689 Å (Lebech et al., Journal of Physics: Condensed Matter 1, 6105, 1989; COD 1524803). The relaxed volume is 5.8% smaller. In the measured cell, the relaxed fractional coordinates put every atom within 0.02 Å of its measured place."], "notes_on_the_results": {"notes": ["Relaxed FeGe: space group P2_13, 8 atoms in the primitive cell, 12.14 Å³ per atom, 8.78 g/cm³", "Neighbours: Fe has 7 Ge (1 at 2.35, 3 at 2.39 and 3 at 2.59 Å) and 6 Fe at 2.82 Å. Ge has 7 Fe (1 at 2.35, 3 at 2.39 and 3 at 2.59 Å). The shortest Ge–Ge distance is 2.85 Å.", "Formation energy: −0.144 eV per atom, from ferromagnetic bcc Fe (space group Im-3m) and Ge (space group Fd-3m).", "Magnetism: antiferromagnetic, with no net moment. Spins are opposed in all of the Fe–Fe pairs at 2.82 Å. The spins form (100) layers 1.2 to 3.3 Å apart, two up and two down. The moments within atomic spheres, whose radii are about 0.4 of each atom's shortest bond and so grow with it, are Fe ±0.77 and ±0.35 μB.", "This is the lowest state found from 13 collinear starts (two more did not converge). On the structure to which parallel spins first relaxed, rougher runs with fewer k-points give the states these energies in meV per magnetic atom, by the share of Fe–Fe pairs that are opposed: this order (2/3 at 2.83 Å, 2/3 at 4.25 Å and 1/3 at 4.39 Å), −210; 2/3 at 2.83 Å, 1/3 at 4.25 Å and 2/3 at 4.39 Å, −201; 2/3 at 2.83 Å, 2/3 at 4.25 Å and 2/3 at 4.39 Å (0.9 μB on Fe), −140; 1/3 at 2.83 Å, 2/3 at 4.25 Å and 2/3 at 4.39 Å (0.9 to 1.2 μB on Fe), −51; parallel (1.1 μB on Fe), 0. With each relaxed and with the full k-points, this state lies 147 meV per magnetic atom below parallel spins. The list leaves out further states, from −39 up. In the list, the states at −51 and 0 are metals. The atoms that count as magnetic here are half of the Fe.", "Parallel spins gain 74 meV per magnetic atom by a distortion that changes the crystal's symmetry, to which an opposed order led, and the comparison allows for that.", "This order strains the crystal by up to 0.2% and shifts atoms by up to 0.02 Å, which is averaged out in the structure above.", "Band gap (MS2): 0.51 eV, indirect. The least direct gap is 0.54 eV. That is in the zone of the magnetic cell, which is twice as large as the crystal's primitive cell and folds its bands."]}, "run_times": {"this_calculation": ["VASP, MS2 single point, 7 runs (8 atoms, light settings): from 2.8 min (250 k-points) to 16 min (250 k-points, spin-polarised) on 4 vCPUs (AMD EPYC), summing to 61 min.", "VASP, MS2 single point, 16 runs (spin-polarised): from 5.9 min (8 atoms, 432 k-points) to 3.8 h (16 atoms, 128 k-points, light settings) on 16 vCPUs, summing to 14 h.", "The learned potential PET-OMat, finite-difference Hessian to precondition DFT's relaxation, 7 runs: from 7 s (8 atoms) to 18 s (16 atoms) on 4 vCPUs (AMD EPYC), summing to 82 s.", "VASP, MS2 relaxation, 3 runs (spin-polarised): from 12 min (8 atoms, 250 k-points, 3 steps) to 85 min (16 atoms, 48 k-points, 4 steps) on 16 vCPUs (AMD EPYC), summing to 2.7 h.", "VASP, MS2 relaxation, 4 runs (16 atoms, spin-polarised): from 1.9 h (90 k-points, 10 steps) to 6.0 h (216 k-points, 10 steps) on 32 vCPUs, summing to 16 h.", "VASP, MS2 single point, with its SCF unconverged, 2 runs (16 atoms, 5×5×5 k-mesh, spin-polarised, light settings): 3.1 to 3.7 h each on 16 vCPUs (AMD EPYC).", "VASP, check of an input that wasn't run, unfinished: 2 s on 16 vCPUs (AMD EPYC).", "VASP, MS2 single point, unfinished (16 atoms, 128 k-points, spin-polarised, light settings): 6.0 h on 16 vCPUs (AMD EPYC).", "VASP, MS2 single point with band energies (16 atoms, 128 k-points, bands at 227 k-points, spin-polarised): 34 min on 32 vCPUs (Intel Xeon).", "Together these used 995 vCPU-hours."]}}